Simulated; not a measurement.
{"formula": "KNaCmTaO5", "space_group": "P4/nmm", "property": "electric field gradients and quadrupole couplings", "method": {"name": "r²SCAN", "program": "dft", "known_error": "In our tests on 74 crystals, none a known magnet or with a U, 83 quadrupole couplings lay typically 10% from the measured ones, but small ones can be far off, and in four salts with nearly degenerate d orbitals Fe's Mössbauer splittings were mostly 1.6 to 3 times too large."}, "notes": ["The gradients are for atoms at rest. Vzz is the tensor's principal value of largest size. A coupling is the size of eQVzz/h, for the isotope's tabulated quadrupole moment Q (Stone, IAEA, INDC(NDS)-0833, 2021). A site's number counts its element's sites in the structure's order.", "Spin–orbit coupling is left out, which can move the gradients at and beside Cm and Ta. In our tests it moved some heavy elements' by next to nothing, and Bi's in Bi₂Se₃ by over half.", "The gradients are those of the magnetic state, whose order, uneven filling of the orbitals or slight distortion can give a site a gradient or an asymmetry that the structure's symmetry forbids. Where it makes a site's atoms differ, the largest is given. An NQR line leaves out the hyperfine field of that order, which would split it.", "The remaining notes are on the crystal's structure and ground state.", "Nearly all the compounds of Cm from which the hull is built are copies of like elements' compounds, so a missing competing phase is likelier than usual.", "In a wide-gap oxide of Ti, V, Nb, Ta, Mo or W, the gap in r²SCAN is typically 0 to 15% below the measured edge of absorption, by our tests.", "With spin–orbit coupling a gap in r²SCAN is usually too narrow, so it needn't be nearer the real one than the gap without.", "r²SCAN can choose the wrong magnetic order, or give one to a crystal that really has none."], "structure": {"origin_choice": 2, "cell": {"a": 5.725, "c": 8.227}, "sites": [["K", "2a", 0.75, 0.25, 0], ["Na", "2c", 0.25, 0.25, 0.2418], ["Cm", "2b", 0.75, 0.25, 0.5], ["Ta", "2c", 0.25, 0.25, 0.7423], ["O", "2c", 0.25, 0.25, 0.966], ["O", "8j", 0.0195, 0.0195, 0.6716]], "relaxed_in": "r²SCAN", "starting_structure": "a guess, made by putting other elements into another crystal's structure, with its cell estimated from like compounds, by learned potentials and a fit to DFT's volumes"}, "values": {"sites": {"K": {"Vzz_1e21_V_per_m2": 1.91, "asymmetry": 0.0, "isotope": "39K", "quadrupole_coupling_size_MHz": 2.79, "highest_NQR_line_MHz": 1.39}, "Na": {"Vzz_1e21_V_per_m2": 0.72, "asymmetry": 0.0, "Vzz_axis": "along c (towards a neighbouring O)", "isotope": "23Na", "quadrupole_coupling_size_MHz": 1.81, "highest_NQR_line_MHz": 0.906}, "Cm": {"Vzz_1e21_V_per_m2": null}, "Ta": {"Vzz_1e21_V_per_m2": 24.1, "asymmetry": 0.0, "isotope": "181Ta", "quadrupole_coupling_size_MHz": 1849, "highest_NQR_line_MHz": 396}, "O1": {"Vzz_1e21_V_per_m2": 0.005, "asymmetry": 0.0, "isotope": "17O", "quadrupole_coupling_size_MHz": 0.0032, "highest_NQR_line_MHz": 0.001}, "O2": {"Vzz_1e21_V_per_m2": 1.57, "asymmetry": 0.62, "isotope": "17O", "quadrupole_coupling_size_MHz": 0.971, "highest_NQR_line_MHz": 0.273}}}, "ground_state": {"method": "r²SCAN", "program": "dft", "energy_above_hull_meV_per_atom": 0, "magnetic_order": "antiferromagnetic"}, "notes_on_the_results": {"notes": ["In 10²¹ V/m², Vzz comes out as +5.1 (asymmetry 0.00) at Cm. That isn't given as a value, since the f shell may be partly filled, and this calculation can't be relied on for which of its orbitals are filled."]}, "run_times": {"this_property": ["r²SCAN single point with electric field gradients (18 atoms, 150 k-points, spin-polarised): 1.9 min on 4 vCPUs (Intel Xeon)."]}}